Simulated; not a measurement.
{"formula": "VB2O4", "space_group": "C2/c", "property": "electric field gradients and quadrupole couplings", "method": {"name": "r²SCAN+U (U = 1 eV on V)", "program": "dft", "known_error": "In our tests on 74 crystals, none a known magnet or with a U, 83 quadrupole couplings lay typically 10% from the measured ones, but small ones can be far off, and in four salts with nearly degenerate d orbitals Fe's Mössbauer splittings were mostly 1.6 to 3 times too large."}, "notes": ["The gradients are for atoms at rest. Vzz is the tensor's principal value of largest size. A coupling is the size of eQVzz/h, for the isotope's tabulated quadrupole moment Q (Stone, IAEA, INDC(NDS)-0833, 2021). A site's number counts its element's sites in the structure's order.", "The gradients are those of the magnetic state, whose order, uneven filling of the orbitals or slight distortion can give a site a gradient or an asymmetry that the structure's symmetry forbids. Where it makes a site's atoms differ, the largest is given. An NQR line leaves out the hyperfine field of that order, which would split it.", "The remaining notes are on the crystal's structure and ground state.", "In our tests on oxides, the gap in r²SCAN with a U missed measured ones by 0.5 eV on average, and was about as often too wide as too narrow.", "r²SCAN+U can choose the wrong magnetic order, or give one to a crystal that really has none."], "caution": "Some of these results are doubtful; see the notes after them.", "structure": {"cell": {"a": 9.576, "b": 5.574, "c": 4.443, "beta": 108.67}, "sites": [["V", "4e", 0, 0.1413, 0.25], ["B", "8f", 0.1864, 0.3928, 0.8752], ["O", "8f", 0.1389, 0.4128, 0.5334], ["O", "8f", 0.1481, 0.1508, 0.9797]], "relaxed_in": "r²SCAN+U (U = 1 eV on V)", "starting_structure": "a calculated one from the Open Quantum Materials Database"}, "values": {"sites": {"V": {"Vzz_1e21_V_per_m2": -0.89, "asymmetry": 0.75, "isotope": "51V", "quadrupole_coupling_size_MHz": 1.12, "highest_NQR_line_MHz": 0.225}, "B": {"Vzz_1e21_V_per_m2": -0.61, "asymmetry": 0.7, "Vzz_axis": "at 32° to its shortest bond (to O)", "isotope": "11B", "quadrupole_coupling_size_MHz": 0.594, "highest_NQR_line_MHz": 0.32}, "O1": {"Vzz_1e21_V_per_m2": -10.2, "asymmetry": 0.86, "isotope": "17O", "quadrupole_coupling_size_MHz": 6.29, "highest_NQR_line_MHz": 1.7}, "O2": {"Vzz_1e21_V_per_m2": -8.12, "asymmetry": 0.06, "isotope": "17O", "quadrupole_coupling_size_MHz": 5.02, "highest_NQR_line_MHz": 1.51}}}, "ground_state": {"method": "r²SCAN+U", "program": "dft", "energy_above_hull_meV_per_atom": 0, "magnetic_order": "antiferromagnetic"}, "notes_on_the_results": {"notes": ["By Löwdin's projections, B's p orbital along the axis of Vzz holds 0.61 electrons, and the two across it 0.57 each on average. These counts move charge from anions to cations, so they compare only between sites with like neighbours, and to about 0.03 electron. In our tests an imbalance of under 0.2 electron followed the gradient poorly.", "Where the asymmetry is near 1, Vzz's sign and axis say little."]}, "run_times": {"this_property": ["r²SCAN+U single point with electric field gradients (28 atoms, 200 k-points, spin-polarised): 27 s on 16 vCPUs (AMD EPYC).", "r²SCAN+U single point (28 atoms, 200 k-points, spin-polarised): 36 s on 16 vCPUs (AMD EPYC).", "Together these used 17 vCPU-minutes."]}}